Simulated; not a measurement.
{"formula": "La5Zn4In", "space_group": "P4/mmm", "property": "relaxed structure and formation energy", "method": {"name": "r²SCAN", "program": "dft", "known_error": "On alloys and other crystals with few anions or none in our tests, it missed measured formation enthalpies by 0.05 eV per atom and volumes by 1.5% on average. Its competing phases and elements may have used any of our builds. Put on one zero, their energies agreed within 0.13 meV per atom in nine of ten, but about one magnetic run in fifty ended in another state."}, "notes": ["A learned potential took the relaxation's first steps, and DFT finished it. No distortion of lower symmetry was looked for, except any that an order of spins or orbitals brings, so the crystal may be unstable against one.", "The hull is built from a list of measured and predicted phases of these elements, in the same method. Most of those were relaxed by a learned potential and then loosely by DFT, which in a few left the potential's cell as it was.", "The states at the Fermi level are averaged over about 0.1 eV.", "A label such as La1 counts that element's sites, in the structure's order.", "The formation energy is relative to double hcp La, hcp Zn and tetragonal In.", "Our list of phases has no other structure of this formula, so none was compared."], "caution": "Some of these results are doubtful; see the notes after them.", "structure": {"cell": {"a": 3.766, "c": 19.271}, "sites": [["La", "1a", 0, 0, 0], ["La", "2g", 0, 0, 0.1945], ["La", "2g", 0, 0, 0.3872], ["Zn", "2h", 0.5, 0.5, 0.0976], ["Zn", "2h", 0.5, 0.5, 0.2901], ["In", "1d", 0.5, 0.5, 0.5]], "relaxed_in": "r²SCAN", "before_relaxation": {"source": "a calculated one from the Alexandria database", "space_group": "P4/mmm", "cell": {"a": 3.777, "c": 19.254}, "sites": [["La", "1a", 0, 0, 0], ["La", "2g", 0, 0, 0.1947], ["La", "2g", 0, 0, 0.3877], ["Zn", "2h", 0.5, 0.5, 0.0983], ["Zn", "2h", 0.5, 0.5, 0.2899], ["In", "1d", 0.5, 0.5, 0.5]]}}, "values": {"formation_energy_eV_per_atom": -0.39, "energy_above_hull_meV_per_atom": 12, "cohesive_energy_eV_per_atom": 3.18, "band_gap_eV": 0.0, "states_at_fermi_level_per_eV_per_atom": 0.9, "unenhanced_sommerfeld_coefficient_mJ_per_K2_per_mol_of_atoms": 2.13, "density_g_per_cm3": 6.51, "volume_Å3_per_atom": 27.33, "magnetic_order": "ferromagnetic", "kind_of_order_is_decided_in_this_method": false, "net_moment_μB_per_formula_unit": 0.34, "dimensions_of_bonding": 3, "is_polar": false, "nearest_neighbours_Å": {"La–Zn": 3.24, "La–In": 3.44}, "neighbours": {"La1": "8 Zn at 3.26 Å and 6 La (2 at 3.75 and 4 at 3.77 Å)", "La2": "8 Zn (4 at 3.24 and 4 at 3.25 Å) and 6 La (1 at 3.71, 1 at 3.75 and 4 at 3.77 Å)", "La3": "4 Zn at 3.25 Å, 4 In at 3.44 Å and 5 La (1 at 3.71 and 4 at 3.77 Å)", "Zn1": "8 La (4 at 3.25 and 4 at 3.26 Å)", "Zn2": "8 La (4 at 3.24 and 4 at 3.25 Å)", "In": "8 La at 3.44 Å"}, "shortest_distances_of_other_pairs_Å": {"Zn–Zn": 3.71, "In–In": 3.77}, "lowest_mixture_of_other_formulas": [{"formula": "LaZn", "space_group": "Pm-3m", "share_of_atoms": 0.533, "formation_energy_eV_per_atom": -0.329, "structure_is_from": "the Materials Project"}, {"formula": "La5In3", "space_group": "I4/mcm", "share_of_atoms": 0.267, "formation_energy_eV_per_atom": -0.547, "structure_is_by_analogy": true}, {"formula": "LaZn2", "space_group": "Imma", "share_of_atoms": 0.2, "formation_energy_eV_per_atom": -0.4, "structure_is_from": "the Materials Project"}], "energy_above_that_mixture_meV_per_atom": 12}, "notes_on_the_results": {"notes": ["The relaxed crystal is itself among the listed phases, one from Alexandria.", "The magnetic order is undecided, since the lowest states are too close to rank with confidence. DFT often gives a metal weak moments that the real one lacks, so this one's may not be real."]}, "run_times": {"relaxation_and_ground_state": ["The learned potential PET-MAD, first guess at the structure, which DFT may not use (10 atoms): 14 s on 4 vCPUs (AMD EPYC).", "r²SCAN single point, 10 runs (10 atoms): from 11 s (200 k-points, light settings) to 43 s (162 k-points, spin-polarised, light settings) on 4 vCPUs (AMD EPYC), summing to 4.7 min.", "r²SCAN single point, 7 runs (spin-polarised): from 7 s (20 atoms, 81 k-points, light settings) to 32 s (10 atoms, 507 k-points) on 16 vCPUs (AMD EPYC), summing to 2.1 min.", "r²SCAN relaxation (10 atoms, 144 k-points, 4 steps): 9 s on 16 vCPUs (AMD EPYC).", "r²SCAN single point with band energies (10 atoms, 507 k-points, bands at 100 k-points, spin-polarised): 28 s on 16 vCPUs (AMD EPYC).", "Together these used 64 vCPU-minutes."]}}